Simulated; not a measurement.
{"formula": "C12H20CuN12Na2O18", "space_group": "P-1", "property": "band gap and magnetic moments under pressure", "method": {"name": "r²SCAN+rVV10, from cells of slightly less and more volume with the shape and atoms relaxed, at 0 K", "program": "dft", "known_error": "In our tests of r²SCAN on nine mostly stiff crystals without moments, the gap's dE/d ln V was on average 1.0 eV from the measured one and its dE/dP 7 meV per GPa, though a soft crystal's error per GPa can be many times that, and those tests say nothing of a magnet's slopes."}, "notes": ["Its molecules, chains or layers are only weakly bound to one another, so the modulus, and any slope per GPa, is rough.", "The remaining notes are on the crystal's structure and ground state.", "r²SCAN binds monovalent Cu in oxides too weakly against divalent Cu and the metal, by about 0.1 eV for each Cu atom in our test against measurement. So it makes Cu₂O unstable against CuO and Cu, though the real one is stable.", "Without a U, the gap in r²SCAN+rVV10 of a compound with moments on an open d shell can be several times too narrow.", "r²SCAN+rVV10 can choose the wrong magnetic order, or give one to a crystal that really has none."], "caution": "Some of these results are doubtful; see the notes after them.", "values": {"gap_slope_with_pressure_meV_per_GPa": -21.6, "gap_slope_with_log_volume_eV": 0.56, "least_direct_gap_slope_with_log_volume_eV": -1.64, "log_moment_slope_with_log_volume": null, "hydrostatic_bulk_modulus_GPa": 26.2}, "structure": {"cell": {"a": 6.538, "b": 10.339, "c": 10.349, "alpha": 61.78, "beta": 82.72, "gamma": 72.6}, "sites": [["Na", "2i", 0.2397, 0.4728, 0.5968], ["Cu", "1a", 0, 0, 0], ["C", "2i", 0.0526, 0.6703, 0.8022], ["C", "2i", 0.1034, 0.0859, 0.1984], ["C", "2i", 0.1012, 0.7091, 0.008], ["C", "2i", 0.3233, 0.9347, 0.6084], ["C", "2i", 0.4711, 0.2685, 0.1898], ["C", "2i", 0.4835, 0.6945, 0.6031], ["O", "2i", 0.004, 0.328, 0.6053], ["O", "2i", 0.0861, 0.5884, 0.7425], ["O", "2i", 0.1823, 0.6575, 0.1307], ["O", "2i", 0.2106, 0.9508, 0.2628], ["O", "2i", 0.2091, 0.0687, 0.5432], ["O", "2i", 0.2801, 0.0076, 0.9141], ["O", "2i", 0.3952, 0.3273, 0.0634], ["O", "2i", 0.4257, 0.2563, 0.8192], ["O", "2i", 0.4876, 0.3873, 0.4569], ["N", "2i", 0.0163, 0.1445, 0.064], ["N", "2i", 0.0647, 0.18, 0.2635], ["N", "2i", 0.1313, 0.6189, 0.9396], ["N", "2i", 0.3601, 0.8418, 0.5417], ["N", "2i", 0.4093, 0.8773, 0.7425], ["N", "2i", 0.4313, 0.3565, 0.2621], ["H", "2i", 0.0629, 0.6958, 0.2998], ["H", "2i", 0.0643, 0.2313, 0.6024], ["H", "2i", 0.1225, 0.1363, 0.3695], ["H", "2i", 0.2292, 0.5076, 0.9895], ["H", "2i", 0.3242, 0.1017, 0.8827], ["H", "2i", 0.2975, 0.8846, 0.4375], ["H", "2i", 0.3328, 0.9653, 0.8414], ["H", "2i", 0.3385, 0.4687, 0.2117], ["H", "2i", 0.4394, 0.2715, 0.9036], ["H", "2i", 0.4303, 0.7952, 0.1968]], "relaxed_in": "r²SCAN+rVV10", "starting_structure": "a measured one from the Crystallography Open Database"}, "ground_state": {"method": "r²SCAN+rVV10", "program": "dft", "energy_above_hull_meV_per_atom": 18, "band_gap_eV": 2.06, "magnetic_order": "ferromagnetic", "kind_of_order_is_decided_in_this_method": false}, "notes_on_the_results": {"notes": ["With 2% less and more volume (steps of 0.02 in ln V), and the shape and atoms relaxed, in the same magnetic order, the pressure changes by +0.56 and −0.49 GPa, which is a bulk modulus of 26.2 GPa. Each 1% of volume changes a by 0.63%, b by 0.17% and c by 0.13%, and the angles too.", "The r²SCAN+rVV10 gap changes by −11 meV when squeezed and by +11 meV when stretched, so dE/d ln V is 0.56 eV and dE/dP is −21.6 meV per GPa.", "The least direct gap changes by +32 meV when squeezed and by −33 meV when stretched, so its dE/d ln V is −1.64 eV and its dE/dP is 62.6 meV per GPa.", "The moments are too weak for a slope, at 0.018 μB per atom. From the squeezed cell to the stretched one, the integral of the spin density's size is 0.018, 0.018 and 0.018 μB per atom.", "A slope of under 1 eV in the volume is within the method's error, so even its sign is unsure.", "The remaining notes are on the crystal's structure and ground state.", "Its volume ends 6% smaller than in the measured structure from which it began. The calculation leaves out thermal and zero-point expansion.", "The magnetic order is undecided, since the lowest states are too close to rank with confidence."]}, "run_times": {"this_property": ["r²SCAN+rVV10 relaxation in a fixed cell, 11 runs (65 atoms, 80 k-points, spin-polarised): from 79 s (1 step) to 3.9 min (6 steps) on 16 vCPUs (AMD EPYC), summing to 29 min.", "r²SCAN+rVV10 single point with band energies, 3 runs (65 atoms, 80 k-points, bands at 82 k-points, spin-polarised): 91 s to 1.8 min each on 16 vCPUs (AMD EPYC), summing to 4.8 min.", "Together these used 9.1 vCPU-hours."]}}